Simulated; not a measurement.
{"material": "amorphous Ge₁₈Te₇₂Se₁₀", "family": "infrared chalcogenide glasses", "design": {"base": "Te", "second": "Se", "second_percent": 10, "third": "Ge", "third_percent": 18, "fourth": null, "fourth_percent": 0}, "nominal_atomic_percent": {"Ge": 18.0, "Se": 10.0, "Te": 72.0}, "method": "One cell of this glass, which learned potentials quenched from the melt and DFT then relaxed. One cell's values scatter about the glass's. The melts were cooled under a load, which was chosen to bring six trial glasses near their measured densities. So fast a quench leaves more disorder than a real glass has, and the composition may really crystallise or unmix. VASP then calculated the cells in r²SCAN+rVV10 at one k-point, without spin. A cell counts as relaxed if no force is over 0.15 eV/Å. A learned potential proposes how the ions follow a strain or a field, and directions in which it slides are pinned. That can leave one cell's modulus a fifth too high. The moduli are Voigt's averages, an upper bound. Neighbours are counted within 0.4 Å of the sum of their covalent radii but not across four-membered rings, and their means are over the atoms. The mean bond length averages each kind of bond's median. The formation energy is from the elements' crystals and molecules, whose runs had their own cutoff and k-meshes, with no correction. The electrons' responses are plain r²SCAN's. The spectrum is of independent electrons on a finer mesh, with the empty bands raised by HSE06's shift. Tauc's line is fitted where α is 100,000 to 400,000 per cm. The index is at 1550 nm, from that spectrum alone. The index leaves out the defects' absorption, below the Tauc gap or under 0.25 eV in r²SCAN. A nearly gapless cell's index can be a fifth from the others'.", "check_against_measurements": {"summary": "Against measurements on chalcogenide films and glasses, this method's mean error, and its root-mean-square error in a change, were: density 3% low and 4% (32 cases, and 1 with no value); Young's modulus 14% low and 20% (32 cases); index 7% high and 11% (18 cases); dielectric constant κ 4% high and 24% (8 cases, and 2 with no value); Tauc gap 22% low and 29% (27 cases). Over amorphous materials of all sorts, they were 1% high and 2% for 50 bond lengths, and 1% high and 13% for 53 coordination numbers. Between like materials the Tauc gap did no better than predicting no change. There were too few cases to judge dielectric constant κ. No formation energy or thermal conductivity was compared.", "properties": {"density": {"bar": "met", "least_change_taken_as_resolved": "10%"}, "Young's modulus": {"bar": "missed, with an error in a change of 20%, against a bar of 13% and 44% for predicting no change", "least_change_taken_as_resolved": "22%"}, "refractive index": {"bar": "missed, with an error in a change of 11%, against a bar of 3.5% and 22% for predicting no change", "least_change_taken_as_resolved": "13%"}, "mean bond length": {"bar": "missed, with an error in a change of 2.7% among films, against a bar of 2% and 22% for predicting no change", "least_change_taken_as_resolved": "4%"}, "mean coordination number": {"bar": "missed, with an error in a change of 13% (15% among films), against a bar of 10% and 69% for predicting no change", "least_change_taken_as_resolved": "17%"}}, "failed": {"Tauc gap, between like materials": "an error in a change of 29%, against a bar of 9% and 24% for predicting no change"}}, "atoms_in_the_cell": {"Ge": 18, "Se": 10, "Te": 72}, "density_g_per_cm3": 5.325, "youngs_modulus_gpa": 19.045, "mean_coordination": 2.48, "mean_bond_length_angstrom": 2.689, "formation_energy_ev_per_atom": 0.056, "refractive_index": 4.273, "tauc_gap_ev": 0.655, "bulk_modulus_gpa": 15.534, "shear_modulus_gpa": 7.349, "hse06_gap_between_levels_at_gamma_ev": 0.875, "failures": ["It gave no response to a field. The electrons didn't reach self-consistency."], "structure_from_the_learned_potential": {"cubic_cell_side_angstrom": 15.078, "positions_angstrom": {"Ge": [[3.817, 4.543, 10.76], [15.056, 5.416, 9.58], [3.386, 1.781, 2.724], [7.309, 13.226, 2.355], [7.068, 0.822, 14.945], [9.182, 3.038, 12.741], [2.068, 14.666, 6.758], [12.541, 11.708, 8.201], [0.359, 14.943, 0.501], [0.335, 8.005, 4.427], [12.676, 14.699, 13.02], [0.177, 9.286, 8.056], [10.93, 5.41, 14.039], [6.28, 10.459, 4.572], [13.544, 6.969, 15.048], [2.888, 0.766, 10.044], [3.504, 12.347, 9.689], [14.471, 2.223, 11.226]], "Se": [[5.881, 14.219, 13.742], [6.064, 12.812, 4.449], [12.224, 1.241, 11.402], [13.432, 3.721, 9.487], [15.038, 14.74, 13.254], [4.341, 9.691, 3.311], [10.796, 2.965, 14.479], [9.721, 5.155, 11.861], [2.455, 13.816, 11.193], [13.426, 13.134, 6.483]], "Te": [[0.399, 6.103, 12.102], [10.103, 5.976, 8.635], [6.166, 4.314, 9.608], [13.906, 9.106, 13.371], [13.749, 1.767, 5.482], [4.426, 3.89, 1.243], [5.292, 0.716, 8.942], [0.114, 4.266, 5.755], [2.161, 6.864, 5.844], [9.774, 14.052, 3.597], [0.277, 12.551, 1.558], [13.717, 7.203, 8.245], [12.039, 12.336, 12.103], [8.983, 14.203, 14.394], [3.814, 6.384, 12.639], [7.417, 4.615, 3.363], [8.203, 0.544, 6.923], [3.517, 5.637, 3.426], [6.577, 6.627, 12.646], [9.645, 8.707, 8.877], [11.852, 8.573, 11.365], [6.412, 0.773, 2.407], [9.792, 2.227, 8.496], [11.609, 14.629, 0.333], [0.918, 3.434, 2.488], [2.591, 12.173, 7.237], [9.481, 2.792, 3.448], [14.509, 11.056, 9.798], [8.716, 1.142, 10.924], [9.706, 8.975, 13.025], [12.561, 8.359, 2.106], [4.475, 0.589, 6.298], [10.833, 13.316, 9.37], [11.158, 11.717, 2.997], [6.414, 7.078, 9.732], [5.39, 9.56, 14.28], [6.096, 12.777, 9.793], [12.716, 11.3, 14.676], [6.209, 10.092, 7.13], [6.305, 10.27, 11.124], [13.931, 1.707, 1.585], [2.889, 10.091, 10.84], [3.216, 11.19, 14.562], [6.865, 3.213, 13.933], [1.015, 9.236, 2.229], [12.465, 0.158, 7.717], [9.006, 5.94, 6.111], [3.757, 3.382, 5.21], [1.881, 3.702, 14.878], [0.804, 0.004, 4.514], [4.374, 13.313, 0.892], [8.793, 11.323, 11.924], [0.908, 1.158, 8.429], [2.699, 8.744, 8.372], [1.203, 7.101, 0.535], [10.957, 3.772, 5.596], [2.838, 0.657, 0.083], [13.636, 6.143, 4.077], [2.52, 12.833, 3.248], [14.813, 10.229, 5.639], [8.353, 8.968, 3.978], [11.396, 9.707, 6.937], [8.81, 6.36, 0.477], [9.488, 13.291, 6.337], [6.247, 7.347, 6.658], [6.433, 4.046, 5.96], [5.165, 8.011, 1.632], [2.354, 4.784, 8.659], [3.195, 2.371, 12.022], [10.571, 6.45, 2.546], [9.15, 10.313, 1.742], [14.162, 4.009, 13.348]]}}, "structure_relaxed_by_dft": {"cubic_cell_side_angstrom": 15.21, "positions_angstrom": {"Ge": [[3.698, 4.351, 10.806], [15.146, 5.5, 9.522], [3.389, 1.77, 2.774], [7.339, 13.334, 2.516], [6.997, 0.854, 15.185], [9.049, 2.82, 12.818], [2.419, 14.577, 6.958], [12.837, 12.028, 8.093], [0.26, 15.03, 0.37], [0.257, 8.146, 4.381], [12.737, 15.014, 12.905], [0.239, 9.397, 8.143], [10.709, 5.331, 13.829], [6.448, 10.467, 4.77], [13.613, 7.342, 14.91], [3.191, 0.48, 10.278], [3.888, 12.21, 9.92], [14.581, 2.374, 11.084]], "Se": [[5.894, 14.259, 13.986], [6.277, 12.82, 4.693], [12.317, 1.394, 11.262], [13.467, 3.85, 9.384], [15.117, 15.105, 13.23], [4.399, 9.598, 3.808], [10.667, 2.933, 14.551], [9.547, 4.782, 11.653], [2.824, 13.653, 11.461], [13.786, 13.437, 6.351]], "Te": [[0.311, 6.155, 12.075], [10.08, 6.759, 8.574], [6.038, 4.075, 9.687], [14.246, 9.692, 13.617], [12.839, 2.254, 5.139], [4.323, 3.976, 1.257], [5.608, 0.439, 9.138], [15.106, 4.423, 5.636], [1.805, 6.703, 5.913], [9.751, 14.5, 3.626], [0.044, 12.583, 1.305], [13.816, 7.358, 8.214], [12.103, 12.66, 12.029], [8.899, 14.308, 14.606], [3.618, 6.218, 12.674], [7.281, 4.921, 3.249], [8.385, 0.706, 7.091], [3.237, 5.556, 3.472], [6.407, 6.55, 12.672], [10.101, 9.509, 8.946], [12.408, 9.191, 11.494], [6.286, 0.788, 2.518], [9.682, 2.224, 8.948], [11.615, 14.897, 0.104], [0.773, 3.445, 2.551], [3.138, 12.11, 7.388], [9.482, 3.276, 3.452], [14.781, 11.353, 9.728], [8.815, 0.735, 11.211], [10.266, 8.569, 13.122], [12.553, 8.495, 1.956], [4.674, 0.637, 6.521], [10.796, 13.02, 9.331], [11.253, 12.311, 2.924], [6.352, 6.826, 9.863], [5.989, 9.79, 0.077], [6.496, 12.422, 10.083], [12.783, 11.956, 14.793], [6.328, 9.827, 7.289], [6.527, 10.022, 11.593], [14.027, 1.572, 1.68], [3.042, 10.004, 11.039], [3.628, 11.119, 14.861], [6.754, 3.192, 14.06], [1.253, 9.224, 2.235], [13.381, 0.598, 7.307], [8.834, 6.602, 6.137], [3.648, 3.363, 5.32], [1.765, 3.583, 14.999], [1.366, 15.001, 4.574], [4.485, 13.449, 0.969], [8.803, 10.912, 12.913], [1.1, 0.791, 8.71], [2.601, 8.519, 8.783], [1.051, 7.152, 0.463], [10.732, 4.04, 5.887], [2.736, 0.701, 0.148], [13.592, 6.442, 3.848], [2.341, 12.769, 3.254], [0.015, 10.405, 5.695], [8.591, 9.275, 3.881], [11.925, 9.923, 6.835], [8.667, 6.334, 0.379], [9.888, 13.689, 6.453], [6.066, 7.121, 6.637], [6.336, 3.898, 5.757], [5.134, 7.982, 2.013], [2.245, 4.583, 8.678], [3.103, 2.227, 12.178], [10.728, 6.265, 2.174], [9.258, 10.837, 1.716], [14.186, 4.057, 13.279]]}}, "run_times": ["melt and quench on a learned NEP in LAMMPS, and an anneal on PET-MAD-S 1.6, 6 runs (100 atoms): 1,049 to 1,651 s each on 4 vCPUs (AMD EPYC).", "r²SCAN+rVV10 relaxation in VASP, 6 runs (100 atoms): 748 to 3,063 s each on 16 vCPUs (AMD EPYC).", "r²SCAN response to a field in VASP, 2 runs (100 atoms): 3,030 to 4,149 s each on 16 vCPUs (AMD EPYC).", "r²SCAN+rVV10 force constants in VASP, 2 runs (100 atoms): 783 to 838 s each on 16 vCPUs (AMD EPYC).", "r²SCAN+rVV10 elastic constants in VASP, 5 runs (100 atoms): 782 to 2,331 s each on 16 vCPUs (AMD EPYC, Intel Xeon).", "HSE06 levels in VASP, 3 runs (100 atoms): 196 to 269 s each on 16 vCPUs (AMD EPYC).", "r²SCAN optical spectrum in VASP, 3 runs (100 atoms): 587 to 834 s each on 16 vCPUs (AMD EPYC, Intel Xeon).", "r²SCAN response to a field in VASP, with no result: 11,833 s on 16 vCPUs (Intel Xeon)."]}